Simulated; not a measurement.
{"formula": "Cs2O", "space_group": "P-3m1", "property": "effective masses", "method": {"name": "r²SCAN+rVV10 without spin–orbit coupling or phonons, as the bare bands' conductivity masses, averaged over each edge's carriers at 300 K", "program": "The DFT code and BoltzTraP2 26.3.1", "known_error": "In our tests against HSE06 with spin–orbit coupling, r²SCAN's mean masses were 8% off for the electrons of 12 semiconductors and 13% off for the holes of nine, which were mostly too light."}, "notes": ["A carrier's mass is the harmonic mean over directions.", "The distance to the next band is the least at one k-point, among the states within 0.1 eV of the edge.", "The remaining notes are on the crystal's structure and ground state.", "The gap in r²SCAN+rVV10 is typically 20 to 30% too narrow, by our tests."], "values": {"electron_mass_mₑ": 0.4, "electron_masses_by_direction_mₑ": {"in the ab plane": 0.38, "along c": 0.43}, "electron_density_of_states_mass_mₑ": 0.39, "effective_density_of_conduction_states_at_300_K_per_cm3": 6.1e+18, "conduction_bottom_at": "Γ", "distance_to_the_next_conduction_band_eV": 2.11, "hole_mass_mₑ": 1.8, "hole_masses_by_direction_mₑ": {"in the ab plane": 2.1, "along c": 1.3}, "hole_density_of_states_mass_mₑ": 5.6, "effective_density_of_valence_states_at_300_K_per_cm3": 3.4e+20, "valence_top_at": "M", "distance_to_the_next_valence_band_eV": 0.12}, "structure": {"cell": {"a": 4.107, "c": 6.661}, "sites": [["Cs", "2d", "1/3", "2/3", 0.2295], ["O", "1a", 0, 0, 0]], "relaxed_in": "r²SCAN+rVV10", "starting_structure": "a calculated one from the Open Quantum Materials Database"}, "ground_state": {"method": "r²SCAN+rVV10", "program": "dft", "energy_above_hull_meV_per_atom": 0, "magnetic_order": "none"}, "run_times": {"this_property": ["r²SCAN+rVV10 single point with band energies, 5 runs (3 atoms, 144 k-points): from 6 s (bands at 80 k-points) to 9 s (bands at 320 k-points) on 4 vCPUs (Intel Xeon), summing to 36 s.", "BoltzTraP2, band interpolation and Boltzmann transport (3 atoms, 4 bands, 541 irreducible k-points): 11 s on 4 vCPUs (AMD EPYC).", "Together these used 3.1 vCPU-minutes."]}}